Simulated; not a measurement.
{"formula": "C2H10N2O6P2Zn2", "space_group": "P2_1/c", "property": "point defect", "of": {"defect": "N vacancy"}, "method": {"name": "HSE06 supercell at one k-point, with the atoms held where r²SCAN+rVV10 left them after a search in PBEsol, and corrected for its size", "program": "VASP 6.6.1, with our DFT code for the band gap and the permittivities, and pydefect 0.10.1 for the correction", "known_error": "Seven anion vacancies' levels were 0.5 eV from measured ones on average."}, "notes": ["Charges from +3 to −1 were calculated, in a supercell of 96 atoms whose images lie 8.5 Å apart. There, at one mean-value k-point, away from Γ, VASP relaxed 15 defect structures with PBEsol, and then, with r²SCAN+rVV10, the best at each charge that the defect held. A relaxation stops, often at its first step in the second functional, once it is predicted to gain under 4 meV more in the first or 8 meV in the second, and that gain is counted. One that runs out of steps may have up to 50 meV left. The size correction (after Kumagai and Oba) uses a static permittivity of 4.1 to 5.3 by axis.", "Only the nearest neighbours are listed, so longer bonds may be left out.", "The remaining notes are on the crystal's structure and ground state.", "The gap in r²SCAN+rVV10 is typically 20 to 30% too narrow, by our tests."], "caution": "Some of these results are doubtful; see the notes after them.", "structure": {"cell": {"a": 5.862, "b": 10.889, "c": 8.49, "beta": 118.88}, "sites": [["N", "4e", 0.1849, 0.1095, 0.4292], ["H", "4e", 0.0888, 0.1873, 0.4328], ["H", "4e", 0.1505, -0.0002, 0.7054], ["H", "4e", 0.141, 0.5818, 0.9278], ["H", "4e", 0.3524, 0.1076, 0.5506], ["H", "4e", 0.3836, 0.6423, 0.463], ["Zn", "4e", 0.276, 0.1203, 0.2317], ["C", "4e", 0.0305, 0.0005, 0.4224], ["P", "4e", 0.3071, 0.6541, 0.5958], ["O", "4e", 0.0101, 0.6658, 0.4998], ["O", "4e", 0.4042, 0.5404, 0.7151], ["O", "4e", 0.433, 0.7304, 0.2047]], "relaxed_in": "r²SCAN+rVV10", "starting_structure": "a measured one from the Crystallography Open Database"}, "values": {"host_band_gap_eV": 7.09, "stable_charges": null, "transition_levels": [{"charges": "+1/-1", "above_valence_band_eV": 3.87, "below_conduction_band_eV": 3.23}]}, "ground_state": {"method": "r²SCAN+rVV10", "program": "our DFT code", "energy_above_hull_meV_per_atom": 76, "magnetic_order": "none"}, "notes_on_the_results": {"notes": ["VASP then ran HSE06 on three of the defect's structures and on the perfect cell, with the atoms held. Those are the states that were stable in r²SCAN or might become so, and the hybrid hasn't tested any other charge. The valence-band top is the perfect cell's highest level, moved by r²SCAN's step from its k-point to the true top, and the gap of 7.1 eV is HSE06's by our DFT code.", "The study in r²SCAN has these doubts. A separate search, for the crystal's doping limits, found this defect lower, with a formation energy at the valence-band top of 18.62 eV at a charge of −3. So which charges are stable isn't settled, nor is any level or energy that this undercuts. The hybrid ran only on its structures, so a level beside a charge of −3 isn't settled here either.", "As the Fermi level rises through the gap, the defect's charge seems to go from +1 to −1. (+1/−1) lies 3.87 eV above the valence-band top and 3.23 eV below the conduction-band bottom. It takes more than one electron at once (negative U), and there the charge 0 lies 0.55 eV higher.", "Counting from the valence-band top, the study from r²SCAN+rVV10's energies, in the same gap, has (+1/−1) at 3.67 eV.", "At a charge of +1, its 2 nearest H (at first 1.03 Å away) move by up to 0.8 Å outwards and 0.5 Å inwards, and 4 atoms have between them formed 1 H–O bond of 0.98 Å and 1 C–H bond of 1.10 Å. At a charge of −1, one H atom nearby moves 2.7 Å, into the empty site, and then has 1 H at 0.75 Å, while one other H atom moves 1.9 Å away from the site.", "HSE06 often makes so wide a gap too narrow, by a few tenths of an eV or, in the widest, by over 2 eV, so levels may lie further from one edge or both than is given, and one just inside the true gap may be missed."]}, "run_times": {"this_property": ["Our DFT code, r²SCAN single point, 2 runs (48 atoms): 8 s (24 k-points) and 17 s (80 k-points) on 16 vCPUs (AMD EPYC).", "Our DFT code, r²SCAN single point with band energies, 2 runs (48 atoms, 24 k-points): 10 s (bands at 17 k-points) and 23 s (bands at 79 k-points) on 16 vCPUs (AMD EPYC).", "Our DFT code, HSE06 single point with band energies (48 atoms, 12 k-points, bands at 2 k-points): 3.9 min on 16 vCPUs (Intel Xeon).", "Our DFT code, r²SCAN single point with band energies (48 atoms, 40 k-points, bands at 4 k-points): 18 s on 16 vCPUs (Intel Xeon).", "Our DFT code, r²SCAN DFPT Γ-point phonons, permittivity and Born charges with their ground state (48 atoms, 24 k-points, further k-points of its own for the field's response): 2.9 min on 16 vCPUs (Intel Xeon).", "pydefect, finite-size charge corrections, 16 runs: 2 to 3 s each on 4 vCPUs, summing to 40 s.", "Its runs, timed or not, include those on the perfect crystal, and the semilocal search for the defect's structures."]}}